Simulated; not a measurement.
{"formula": "BaCu2SnS4", "space_group": "P3_121", "property": "point defect", "of": {"defect": "N on S's site", "site": ["S", "6c", 0.1124, 0.7653, 0.502]}, "method": {"name": "DD-RSH-CAM supercell at one k-point, with the atoms held where r²SCAN left them after a search in PBEsol, and corrected for its size", "program": "VASP 6.6.1, with our DFT code for the band gap and the permittivities, and pydefect 0.10.1 for the correction", "known_error": "Four deep acceptors' levels were 0.4 to 1.2 eV deeper than measured."}, "notes": ["Charges from +1 to −1 were calculated, in a supercell of 72 atoms whose images lie 11.1 Å apart. There, at one mean-value k-point, away from Γ, VASP relaxed nine defect structures with PBEsol, and then, with r²SCAN, the best at each charge that the defect held. A relaxation stops, often at its first step in the second functional, once it is predicted to gain under 4 meV more in the first or 8 meV in the second, and that gain is counted. One that runs out of steps may have up to 50 meV left. The size correction (after Kumagai and Oba) uses a static permittivity of 11.2 to 11.8 by axis. Of two sites it is on the one that is lowest at a charge of −1, by 0.12 eV in PBEsol. Its other charges were started only there, and on another site its levels may differ.", "Only the nearest neighbours are listed, so longer bonds may be left out.", "The remaining notes are on the crystal's structure and ground state.", "r²SCAN puts Cu's and Ag's filled d levels too high, so such a compound's gap is typically 0.6 to 1.1 eV too narrow, and can close."], "caution": "Some of these results are doubtful; see the notes after them.", "values": {"host_band_gap_eV": 2.21, "stable_charges": [0, -1], "transition_levels": [{"charges": "0/-1", "above_valence_band_eV": 1.31, "below_conduction_band_eV": 0.9}]}, "structure": {"cell": {"a": 6.389, "c": 15.718}, "sites": [["Ba", "3a", 0.4261, 0, "1/3"], ["Cu", "6c", 0.0635, 0.4321, 0.4214], ["Sn", "3b", 0.2945, 0, "5/6"], ["S", "6c", 0.0601, 0.5582, 0.0469], ["S", "6c", 0.1124, 0.7653, 0.502]], "relaxed_in": "r²SCAN", "starting_structure": "a calculated one from the Materials Project"}, "ground_state": {"method": "r²SCAN", "program": "our DFT code", "energy_above_hull_meV_per_atom": 0, "magnetic_order": "none"}, "notes_on_the_results": {"notes": ["VASP then ran DD-RSH-CAM on three of the defect's structures and on the perfect cell, with the atoms held. Those are the states that were stable in r²SCAN or might become so, and the hybrid hasn't tested any other charge. The valence-band top is the perfect cell's highest level, moved by r²SCAN's step from its k-point to the true top, and the gap of 2.2 eV is DD-RSH-CAM's by our DFT code. These values leave out spin–orbit coupling, which narrows the ground state's gap by 0.02 eV. DD-RSH-CAM's share of exact exchange falls from 100% at short range to 13% at long range, which is the inverse of the crystal's electronic permittivity, and is half way between at 0.4 Å. In our tests DD-RSH-CAM gives Cu₂O its measured gap, but makes those of CuCl, CuBr and CuI 0.5 to 0.8 eV too wide.", "As the Fermi level rises through the gap, the defect's charge goes from 0 to −1. (0/−1) lies 1.31 eV above the valence-band top and 0.90 eV below the conduction-band bottom. No positive state was found to be stable in the gap.", "Counting from the valence-band top, the study from r²SCAN's energies, in HSE06's gap of 1.6 eV, has (0/−1) at 0.79 eV. That puts (0/−1) 0.82 eV below HSE06's conduction-band bottom.", "At a charge of −1, it has 2 Cu at 1.98 to 2.02 Å, 1 Sn at 2.03 Å and 2 Ba at 2.99 Å, where S had 2 Cu at 2.31 to 2.36 Å, 1 Sn at 2.43 Å and 2 Ba at 3.21 Å. At a charge of 0, with one unpaired electron and 81% of the atoms' spin on one Cu, it has 2 Cu at 1.92 to 1.95 Å, 1 Sn at 2.07 Å and 2 Ba at 3.15 Å, where S had 2 Cu at 2.31 to 2.36 Å, 1 Sn at 2.43 Å and 2 Ba at 3.21 Å.", "At a charge of 0, DD-RSH-CAM leaves a force of 1.1 eV/Å, net of any in the perfect cell, on an atom, so that state might gain up to some tenths of an eV by relaxing."]}, "run_times": {"this_property": ["Our DFT code, r²SCAN DFPT permittivity and Born charges with their ground state (24 atoms, 72 k-points, further k-points of its own for the field's response): 3.2 min on 16 vCPUs (AMD EPYC).", "Our DFT code, RPA@r²SCAN dielectric matrix at one q-point with its ground state (24 atoms, 4 k-points, 2,318 empty bands, 100 eV screening cutoff): 2.2 min on 16 vCPUs (AMD EPYC).", "Our DFT code, DD-RSH-CAM single point (24 atoms, 36 k-points): 4.9 min on 16 vCPUs (AMD EPYC).", "Our DFT code, DD-RSH-CAM's screened stand-in single point with band energies (24 atoms, 36 k-points, bands at 1 k-point): 5.8 min on 16 vCPUs (AMD EPYC).", "Our DFT code, HSE06 single point with band energies (24 atoms, 36 k-points, bands at 1 k-point): 5.0 min on 16 vCPUs (AMD EPYC).", "Our DFT code, r²SCAN single point with band energies (24 atoms, 50 k-points, bands at 4 k-points): 34 s on 4 vCPUs (AMD EPYC).", "Our DFT code, r²SCAN DFPT Γ-point phonons, permittivity and Born charges with their ground state (24 atoms, 72 k-points, further k-points of its own for the field's response): 6.9 min on 16 vCPUs (Intel Xeon 6975P-C).", "pydefect, finite-size charge corrections, 16 runs: 2 to 4 s each on 4 vCPUs (AMD EPYC), summing to 51 s.", "Its runs, timed or not, include those on the perfect crystal, and the semilocal search for the defect's structures."]}}